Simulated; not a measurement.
{"material": "amorphous Hf₀.₆B₀.₄O₁.₈ on 4H-SiC", "family": "amorphous insulators on GaN and silicon carbide", "design": {"channel": "4H-SiC", "host": "Hf", "guest": "B", "share": 0.4, "nitrogen": 0}, "what": "one cell of amorphous Hf₀.₆B₀.₄O₁.₈", "formula": "Hf24B16O72", "method": "Quenched from the melt with the learned potential PET-MAD, which also gave the vibrations, and relaxed with its cell in r²SCAN (our DFT code). The gap with vibrations is from one snapshot, so its difference from the gap at rest is noisy. A gap is at Γ. It passes over one filled level for every 20 anions, and up to as many empty ones that are spread over fewer than ten atoms. The optical permittivity is from r²SCAN in VASP.", "check_against_measurements": {"summary": "Barriers for holes were compared with 18 photoemission values from three groups, mostly of simple oxides on GaN. A change of insulator within one group's values was 0.63 eV off, against 1.03 eV for predicting no change, but among the metal oxides alone it was hardly better than predicting no change. Barriers for electrons failed the same check (1.6 eV off, no better than no change), and oxynitrides, the interface's own dipole and the other properties are unchecked.", "properties": {"barrier for holes": {"bar": "missed, with an error in a change of 0.63 eV, where 0.5 was allowed and predicting no change gives 1.03", "least_change_taken_as_resolved": "0.65 eV"}}, "failed": {"barrier for electrons": "an error in a change of 1.63 eV, against a bar of 0.50 and 1.60 for predicting no change"}}, "known_limit": "Against 12 measured cases on GaN and SiC, ten of this method's conduction edges were within about 0.8 eV, as often high as low. MgO's was about 3 eV too low, and that of an oxide of Al and Ti 1.5 eV too high. So a change in the barrier for electrons between insulators was no better than predicting none.", "caveats": ["By our own rule, a cell is partly crystallised if its cations' strongest Bragg peak is over half a perfect crystal's. Glassy ones have 0.15 to 0.4 of it, and some lie between.", "The hybrid's gaps of these glasses can miss those of real films by about 2 eV either way. Silica's is 9.9 eV against a measured 8.9 (Afanas'ev and Stesmans, 2000), and MgO's barriers on GaN are 2.3 eV for holes and 0.1 for electrons, against a measured 1.2 and 2.8 (Supardan and colleagues, 2019)."], "quench_ps": 14.1, "partly_crystallised": false, "density_g_cm3": 6.289, "optical_permittivity_zz": 3.281, "gap_ev": {"r2scan": 4.82, "hse06": 5.981, "dielectric_dependent_pbe0": 7.285, "dielectric_dependent_pbe0_with_vibrations": 6.817}, "cations": {"B": {"anions_around": 3.062, "median_bond_angstrom": 1.377}, "Hf": {"anions_around": 6.083, "median_bond_angstrom": 2.119}}, "largest_force_left_ev_angstrom": 0.15, "structure_from_learned_potential": {"lattice_angstrom": [[11.477, 0.0, 0.0], [0.0, 11.477, 0.0], [0.0, 0.0, 11.477]], "sites_fractional": [["O", 0.5047, 0.138, 0.5453], ["O", 0.1454, 0.912, 0.481], ["O", 0.3973, 0.0138, 0.4077], ["Hf", 0.7193, 0.4077, 0.1166], ["O", 0.4351, 0.123, 0.9961], ["Hf", 0.6808, 0.7864, 0.8674], ["Hf", 0.425, 0.8174, 0.9916], ["O", 0.9223, 0.105, 0.9089], ["Hf", 0.5012, 0.0797, 0.8464], ["O", 0.1138, 0.8838, 0.7901], ["O", 0.9894, 0.7281, 0.6476], ["O", 0.4404, 0.5316, 0.363], ["O", 0.835, 0.1012, 0.396], ["O", 0.6492, 0.1658, 0.8647], ["O", 0.0718, 0.464, 0.192], ["Hf", 0.4443, 0.7253, 0.694], ["B", 0.1078, 0.1055, 0.1919], ["Hf", 0.9154, 0.1263, 0.0807], ["O", 0.5454, 0.9205, 0.9021], ["Hf", 0.8187, 0.4631, 0.8376], ["O", 0.3132, 0.4045, 0.1686], ["B", 0.5663, 0.5543, 0.5846], ["B", 0.2324, 0.8757, 0.8159], ["Hf", 0.5435, 0.5585, 0.936], ["O", 0.6268, 0.4671, 0.5386], ["O", 0.4296, 0.439, 0.8928], ["O", 0.8998, 0.0219, 0.7058], ["O", 0.4222, 0.6807, 0.8607], ["B", 0.0623, 0.7886, 0.112], ["O", 0.9461, 0.6569, 0.3068], ["O", 0.4485, 0.236, 0.7202], ["O", 0.6256, 0.4889, 0.3074], ["B", 0.3417, 0.6923, 0.2273], ["O", 0.8472, 0.4824, 0.0177], ["O", 0.4116, 0.0396, 0.7046], ["O", 0.5804, 0.5033, 0.0924], ["Hf", 0.9473, 0.9377, 0.8382], ["O", 0.947, 0.4146, 0.4373], ["B", 0.9541, 0.4508, 0.5566], ["O", 0.0721, 0.2075, 0.6687], ["O", 0.4204, 0.7511, 0.2967], ["B", 0.8583, 0.7061, 0.3762], ["O", 0.1616, 0.4898, 0.9599], ["O", 0.3768, 0.2074, 0.168], ["O", 0.5951, 0.0458, 0.3839], ["Hf", 0.9331, 0.5749, 0.1484], ["Hf", 0.0582, 0.7966, 0.3777], ["B", 0.8112, 0.1973, 0.4596], ["B", 0.456, 0.1358, 0.1106], ["O", 0.7385, 0.2767, 0.3924], ["O", 0.5028, 0.5461, 0.6872], ["O", 0.3472, 0.6771, 0.107], ["Hf", 0.4938, 0.9287, 0.2722], ["O", 0.8184, 0.0235, 0.1714], ["Hf", 0.7646, 0.4507, 0.4301], ["Hf", 0.0586, 0.3428, 0.3231], ["O", 0.282, 0.8896, 0.9197], ["O", 0.8564, 0.7792, 0.7934], ["O", 0.5965, 0.7982, 0.7192], ["O", 0.9909, 0.8468, 0.0293], ["O", 0.093, 0.8376, 0.2136], ["O", 0.0564, 0.4424, 0.6131], ["O", 0.9426, 0.5899, 0.7976], ["O", 0.8904, 0.8103, 0.4201], ["Hf", 0.7165, 0.1216, 0.2689], ["B", 0.8718, 0.8153, 0.0351], ["O", 0.1156, 0.2093, 0.4364], ["O", 0.5835, 0.7266, 0.0024], ["O", 0.2972, 0.8356, 0.7209], ["O", 0.8407, 0.7176, 0.0904], ["O", 0.5558, 0.6644, 0.5319], ["Hf", 0.1634, 0.7451, 0.6343], ["O", 0.7598, 0.6409, 0.3981], ["B", 0.6888, 0.2745, 0.8537], ["O", 0.1858, 0.4148, 0.4076], ["Hf", 0.1014, 0.4758, 0.8015], ["O", 0.8316, 0.4627, 0.2432], ["O", 0.0739, 0.0521, 0.0936], ["Hf", 0.2797, 0.5596, 0.4491], ["O", 0.848, 0.2276, 0.5652], ["O", 0.5485, 0.0861, 0.1736], ["O", 0.7718, 0.2401, 0.1412], ["O", 0.4063, 0.9108, 0.1313], ["Hf", 0.5818, 0.6691, 0.3599], ["O", 0.3282, 0.6868, 0.5612], ["O", 0.677, 0.366, 0.9342], ["B", 0.5004, 0.0714, 0.4521], ["O", 0.6935, 0.5987, 0.8469], ["Hf", 0.9161, 0.1959, 0.7233], ["O", 0.9619, 0.3611, 0.826], ["O", 0.8488, 0.4858, 0.5945], ["O", 0.325, 0.4337, 0.5696], ["O", 0.7583, 0.3074, 0.7623], ["O", 0.6252, 0.8218, 0.3002], ["Hf", 0.3936, 0.3968, 0.7333], ["B", 0.3882, 0.3203, 0.2], ["Hf", 0.1822, 0.3078, 0.5772], ["B", 0.4137, 0.1421, 0.6347], ["O", 0.1311, 0.6682, 0.4702], ["B", 0.5118, 0.4505, 0.3145], ["O", 0.0818, 0.6717, 0.0921], ["O", 0.2993, 0.1667, 0.5705], ["O", 0.2519, 0.6311, 0.2771], ["O", 0.0336, 0.2073, 0.2085], ["O", 0.1867, 0.0693, 0.271], ["Hf", 0.2161, 0.535, 0.1108], ["B", 0.9283, 0.697, 0.7411], ["O", 0.1827, 0.6153, 0.7374], ["O", 0.4853, 0.3445, 0.2699], ["Hf", 0.2196, 0.0642, 0.4397], ["O", 0.225, 0.3595, 0.753], ["O", 0.805, 0.8871, 0.9647]]}, "structure_after_r2scan": {"lattice_angstrom": [[11.553, 0.549, -0.194], [0.549, 11.278, 0.35], [-0.194, 0.35, 11.407]], "sites_fractional": [["O", 0.5099, 0.1277, 0.5471], ["O", 0.1259, 0.9289, 0.5004], ["O", 0.4, 0.0116, 0.415], ["Hf", 0.7612, 0.3797, 0.105], ["O", 0.4374, 0.1425, 0.9911], ["Hf", 0.6782, 0.7801, 0.8767], ["Hf", 0.4296, 0.8163, 0.9961], ["O", 0.9357, 0.0874, 0.8732], ["Hf", 0.5143, 0.0866, 0.8531], ["O", 0.1184, 0.8928, 0.7833], ["O", 0.9878, 0.7695, 0.666], ["O", 0.437, 0.5263, 0.3793], ["O", 0.8483, 0.0753, 0.3999], ["O", 0.6659, 0.1603, 0.8719], ["O", 0.0853, 0.4937, 0.1974], ["Hf", 0.4454, 0.7237, 0.6972], ["B", 0.1023, 0.1284, 0.2028], ["Hf", 0.8839, 0.0627, 0.0488], ["O", 0.5544, 0.9194, 0.9201], ["Hf", 0.8222, 0.4606, 0.8137], ["O", 0.3282, 0.4209, 0.1695], ["B", 0.5671, 0.5388, 0.602], ["B", 0.237, 0.8878, 0.8088], ["Hf", 0.5569, 0.5405, 0.9391], ["O", 0.6302, 0.4463, 0.5617], ["O", 0.4388, 0.4303, 0.9062], ["O", 0.9024, 0.0347, 0.6593], ["O", 0.425, 0.6777, 0.8652], ["B", 0.0435, 0.8032, 0.1324], ["O", 0.8881, 0.6684, 0.2616], ["O", 0.4596, 0.2352, 0.7186], ["O", 0.6218, 0.4736, 0.3293], ["B", 0.338, 0.7025, 0.2326], ["O", 0.8608, 0.4772, 0.0027], ["O", 0.4256, 0.0373, 0.7165], ["O", 0.6139, 0.4739, 0.0986], ["Hf", 0.9407, 0.9286, 0.7873], ["O", 0.9409, 0.4374, 0.4487], ["B", 0.9539, 0.462, 0.5665], ["O", 0.0776, 0.214, 0.6597], ["O", 0.4138, 0.7555, 0.3039], ["B", 0.8355, 0.6879, 0.3654], ["O", 0.1472, 0.5072, 0.9676], ["O", 0.3851, 0.2132, 0.1724], ["O", 0.5956, 0.0349, 0.3849], ["Hf", 0.934, 0.5777, 0.1258], ["Hf", 0.0217, 0.8337, 0.4005], ["B", 0.8182, 0.1833, 0.4398], ["B", 0.4604, 0.1434, 0.1073], ["O", 0.7435, 0.2603, 0.3585], ["O", 0.5027, 0.5332, 0.7017], ["O", 0.3469, 0.6909, 0.1121], ["Hf", 0.49, 0.9278, 0.2744], ["O", 0.8038, 0.9777, 0.1792], ["Hf", 0.7621, 0.4168, 0.4535], ["Hf", 0.0495, 0.3672, 0.3175], ["O", 0.288, 0.9015, 0.9118], ["O", 0.8304, 0.7858, 0.7761], ["O", 0.5839, 0.8013, 0.7294], ["O", 0.9688, 0.8748, 0.0485], ["O", 0.0664, 0.8429, 0.2375], ["O", 0.0597, 0.4617, 0.6179], ["O", 0.9391, 0.5946, 0.7839], ["O", 0.8678, 0.7781, 0.429], ["Hf", 0.7175, 0.095, 0.2652], ["B", 0.8661, 0.831, 0.0082], ["O", 0.1194, 0.2224, 0.4375], ["O", 0.5848, 0.7056, 0.0093], ["O", 0.299, 0.8457, 0.7137], ["O", 0.8374, 0.7203, 0.0208], ["O", 0.5567, 0.6539, 0.5466], ["Hf", 0.1661, 0.7577, 0.6388], ["O", 0.7555, 0.6103, 0.4055], ["B", 0.7037, 0.267, 0.8478], ["O", 0.1744, 0.4333, 0.4152], ["Hf", 0.1023, 0.4754, 0.8068], ["O", 0.8747, 0.4296, 0.2284], ["O", 0.0297, 0.0799, 0.1255], ["Hf", 0.2701, 0.569, 0.452], ["O", 0.8437, 0.2438, 0.5363], ["O", 0.5562, 0.079, 0.1679], ["O", 0.7812, 0.1996, 0.12], ["O", 0.411, 0.9196, 0.1259], ["Hf", 0.5768, 0.6535, 0.3729], ["O", 0.3224, 0.6912, 0.5629], ["O", 0.6958, 0.363, 0.921], ["B", 0.5032, 0.0631, 0.4548], ["O", 0.6915, 0.5952, 0.8407], ["Hf", 0.9269, 0.1993, 0.7131], ["O", 0.9716, 0.3572, 0.8224], ["O", 0.8488, 0.4708, 0.6194], ["O", 0.3223, 0.4373, 0.579], ["O", 0.7662, 0.2966, 0.7521], ["O", 0.6203, 0.8054, 0.3044], ["Hf", 0.3907, 0.3945, 0.7476], ["B", 0.396, 0.3234, 0.2109], ["Hf", 0.1866, 0.3178, 0.5764], ["B", 0.4219, 0.1374, 0.6356], ["O", 0.1158, 0.6929, 0.4728], ["B", 0.5102, 0.439, 0.3347], ["O", 0.0742, 0.6944, 0.0941], ["O", 0.3065, 0.1688, 0.5731], ["O", 0.2505, 0.6439, 0.2783], ["O", 0.0896, 0.2487, 0.2041], ["O", 0.1781, 0.0594, 0.2812], ["Hf", 0.2195, 0.5553, 0.1103], ["B", 0.9176, 0.7084, 0.7361], ["O", 0.1836, 0.6147, 0.7406], ["O", 0.4833, 0.3333, 0.2958], ["Hf", 0.2172, 0.0672, 0.4489], ["O", 0.2283, 0.3526, 0.7627], ["O", 0.8024, 0.9182, 0.9371]]}, "run_times": ["r²SCAN and HSE06 on the channel's crystal in our DFT code (8 atoms): 8 s on 16 vCPUs (Intel Xeon).", "melt, quench and vibrations of the glass with PET-MAD, 6 runs (112 atoms): 1,293 to 2,456 s each on 4 vCPUs (AMD EPYC, Intel Xeon).", "r²SCAN relaxation of the glass in our DFT code, 6 runs (112 atoms): 254 to 1,064 s each on 16 vCPUs (AMD EPYC, Intel Xeon).", "levels of the glass in our DFT code, once with HSE06 and twice with dielectric-dependent PBE0, 6 runs (112 atoms): 406 to 943 s each on 16 vCPUs (AMD EPYC, Intel Xeon).", "melt and quench of the insulator on the channel with PET-MAD, 10 runs (278 atoms): 622 to 1,452 s each on 16 vCPUs (AMD EPYC, Intel Xeon).", "r²SCAN relaxation of the stack in our DFT code, 10 runs (374 atoms): 178 to 720 s each on 16 vCPUs (AMD EPYC, Intel Xeon)."]}